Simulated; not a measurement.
{"formula": "SrGeO3", "space_group": "Pm-3m", "property": "relaxed structure and ground state", "method": {"name": "r²SCANh", "program": "dft", "in_general": "The crystal is relaxed with density functional theory in a plane-wave PAW code, using r²SCANh, a hybrid of r²SCAN with a tenth of exact exchange, with spin. DFT starts from a learned potential's guess (PET-MAD or PET-OMat) where that lies near the starting structure, and from the starting structure too where the guess goes far. A few collinear magnetic orders are tried wherever a moment survives, and the relaxation keeps the starting symmetry unless such an order lowers it. All this is at 0 K, for perfectly ordered crystals, without zero-point energy, spin–orbit coupling, a Hubbard U or long-range dispersion forces. Here r²SCAN relaxes each crystal first and searches its magnetic orders. r²SCANh then relaxes it again on a coarser k-mesh, and its energy is corrected to the usual mesh by the change that r²SCAN shows between the two. That leaves an error of about 2 meV per atom in an insulator, and up to 20 in a metal. Where both functionals give a crystal no moments and a gap of over 0.15 eV, and r²SCAN shows that the coarser mesh displaces its structure, that is corrected in the same way."}, "values": {"volume_Å3_per_atom": 10.89, "density_g_per_cm3": 6.35, "formation_energy_eV_per_atom": -2.449, "band_gap_eV": 1.98, "least_direct_gap_eV": 2.73, "magnetic_order": "none"}, "structure": {"cell": {"a": 3.79}, "sites": [["Sr", "1a", 0, 0, 0], ["Ge", "1b", 0.5, 0.5, 0.5], ["O", "3c", 0, 0.5, 0.5]], "relaxed_in": "r²SCANh", "starting_structure": "a measured one from the Crystallography Open Database", "before_relaxation": {"space_group": "Pm-3m", "cell": {"a": 3.797}, "sites": [["Sr", "1a", 0, 0, 0], ["Ge", "1b", 0.5, 0.5, 0.5], ["O", "3c", 0, 0.5, 0.5]]}}, "measured": ["Measured at 298 K: a = 3.797 Å (Nakatsuka et al., Journal of Mineralogical and Petrological Sciences 113, 280, 2018; COD 1551299). That crystal was made under high pressure. The relaxed volume is 0.6% smaller."], "notes_on_the_results": {"notes": ["Relaxed SrGeO₃: space group Pm-3m, 5 atoms in the primitive cell, 10.89 Å³ per atom, 6.35 g/cm³", "Neighbours: Sr has 12 O at 2.68 Å [SrO₁₂ cuboctahedron]. Ge has 6 O at 1.89 Å [GeO₆ octahedron]. O has 2 Ge at 1.89 Å (180° apart) and 4 Sr at 2.68 Å. The shortest Sr–Ge distance is 3.28 Å, Sr–Sr 3.79 Å and Ge–Ge 3.79 Å.", "Formation energy: −2.449 eV per atom, from fcc Sr (space group Fm-3m, ferromagnetic in the lowest state that our search found in r²SCANh, unlike the real metal; the moments lower it by about 15 meV per atom), Ge (space group Fd-3m) and O₂ molecules.", "Magnetism: no moments.", "r²SCAN had relaxed the crystal to 11.00 Å³ per atom.", "Band gap (r²SCANh): 1.98 eV, indirect, from R to Γ. The least direct gap is 2.73 eV, at Γ. On this structure r²SCAN's gap is 1.09 eV, and its least direct gap is 1.85 eV."]}, "run_times": {"this_calculation": ["The learned potential PET-MAD, first guess at the structure, which DFT may not use (5 atoms): 11 s on 4 vCPUs (Intel Xeon).", "r²SCAN single point, 4 runs (5 atoms): from 3 s (128 k-points) to 9 s (686 k-points) on 4 vCPUs (Intel Xeon), summing to 22 s.", "r²SCAN relaxation (5 atoms, 500 k-points, 6 steps): 5 s on 4 vCPUs (Intel Xeon 6975P-C).", "r²SCANh relaxation (5 atoms, 128 k-points, 5 steps): 8 s on 16 vCPUs (AMD EPYC).", "r²SCAN single point with band energies, 2 runs (5 atoms, 256 k-points): 2 s (bands at 72 k-points) and 2 s (bands at 16 k-points) on 4 vCPUs.", "r²SCANh single point (5 atoms, 256 k-points): 4 s on 16 vCPUs (AMD EPYC).", "Together these used 6.0 vCPU-minutes."]}}